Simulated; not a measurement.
{"material": "amorphous Ta₆₄Zr₂₀Ti₁₆ oxide", "nominal_atomic_percent": {"O": 69.88, "Ta": 19.28, "Ti": 4.82, "Zr": 6.02}, "how_its_cells_were_made": "The learned potential PET-MAD-S 1.6 cooled 6 melts of about 102 atoms (starting temperature 3900 to 4500 K) at 86 to 99 K/ps, with its pressure corrected to DFT's, to 45% of their starting temperature, and then to 300 K in a few ps. VASP, in r²SCAN+rVV10 without spin, then relaxed each glass's atoms and volume at 0 K. Springs kept the hot anions from pairing. So fast a quench leaves more disorder than a real glass has, and the composition may really crystallise or unmix.", "cell": "Number 4 of 6. One cell's values scatter about the glass's.", "atoms_in_the_cell": {"O": 67, "Ta": 18, "Ti": 5, "Zr": 6}, "structure": {"method": "A learned potential's quench, last relaxed in r²SCAN+rVV10 by our DFT code.", "cubic_cell_side_angstrom": 10.785, "positions_angstrom": {"O": [[6.75, 5.32, 5.83], [9.84, 0.83, 1.08], [4.43, 4.15, 7.51], [5.6, 9.43, 4.35], [7.68, 4.55, 3.46], [10.0, 2.39, 3.12], [2.61, 2.76, 9.2], [9.79, 4.97, 6.23], [9.74, 9.69, 3.05], [4.23, 5.57, 4.93], [5.48, 7.75, 6.93], [2.11, 0.89, 7.11], [1.87, 8.7, 7.1], [1.1, 0.4, 2.89], [5.01, 3.78, 2.85], [0.11, 7.67, 3.83], [10.21, 5.06, 3.33], [7.88, 7.41, 8.89], [2.84, 3.25, 5.48], [6.38, 4.05, 0.41], [1.59, 5.83, 5.25], [3.07, 6.79, 1.34], [10.48, 7.28, 8.63], [9.73, 7.44, 6.06], [3.19, 6.27, 7.75], [4.92, 8.72, 1.97], [10.02, 9.91, 7.08], [5.82, 6.5, 2.87], [8.81, 0.32, 4.89], [4.3, 5.29, 10.25], [7.19, 10.16, 2.35], [5.12, 1.26, 2.8], [2.16, 8.31, 9.54], [1.42, 1.41, 0.28], [6.99, 7.65, 0.93], [7.64, 2.36, 2.19], [8.09, 8.05, 3.95], [1.23, 8.86, 1.26], [3.5, 0.01, 1.22], [4.22, 0.56, 9.12], [8.32, 9.86, 10.43], [8.75, 4.78, 0.75], [6.0, 0.63, 6.81], [6.36, 2.78, 8.72], [5.06, 7.85, 9.98], [10.72, 6.65, 0.75], [4.06, 2.66, 0.63], [0.52, 9.81, 5.04], [1.65, 4.3, 7.53], [2.76, 9.27, 3.72], [7.78, 9.22, 6.22], [0.22, 3.69, 1.11], [10.76, 2.23, 6.0], [7.35, 4.94, 8.24], [2.38, 2.72, 2.84], [8.66, 2.4, 10.2], [1.61, 5.46, 10.07], [6.19, 1.12, 0.02], [3.57, 0.73, 4.53], [6.17, 9.64, 8.63], [7.86, 2.72, 6.53], [8.13, 0.68, 8.52], [9.61, 4.79, 9.19], [0.11, 10.18, 9.62], [4.03, 9.72, 6.79], [5.49, 3.17, 5.19], [10.52, 1.77, 8.5]], "Ta": [[9.37, 9.12, 5.06], [0.85, 9.28, 3.04], [5.95, 5.05, 4.07], [6.33, 3.77, 6.89], [10.6, 6.02, 4.87], [0.82, 2.03, 1.99], [3.23, 1.3, 10.55], [7.83, 3.95, 9.91], [5.91, 2.4, 1.33], [1.12, 2.44, 7.43], [1.67, 7.3, 0.26], [0.37, 8.95, 8.24], [5.94, 9.45, 6.25], [4.26, 10.21, 2.86], [3.13, 4.61, 8.99], [6.15, 0.84, 8.68], [7.06, 8.56, 9.98], [3.89, 2.56, 4.06]], "Ti": [[6.81, 8.47, 2.76], [9.47, 0.55, 10.05], [10.59, 5.03, 10.77], [9.04, 3.94, 2.46], [3.02, 5.05, 6.11]], "Zr": [[3.86, 8.13, 8.13], [9.03, 6.13, 7.68], [5.02, 6.66, 0.88], [2.37, 10.26, 5.76], [8.71, 0.67, 2.8], [9.15, 1.23, 6.75]]}}, "density": {"method": "The volume that VASP's r²SCAN+rVV10 gave after the learned potential's quench.", "known_error": "It was 4% from the measured density (root mean square) in 45 oxide glasses and dense films.", "g_per_cm3": 6.77}, "thermal_conductivity": {"method": "Calculated by the harmonic theory of Allen and Feldman, in r²SCAN+rVV10 without spin, by our plane-wave PAW DFT code. That relaxed the cell's atoms again at its volume, to 0.003 eV/Å, and found its force constants by perturbation theory, at 500 eV and Γ. They were interpolated to 4×4×4 wavevectors, with the long-ranged forces of the Born charges. A mode's diffusivity sums its couplings to the others by the heat flux, and we gave that sum's delta function a Gaussian's standard deviation of 1.2 meV, which is four spacings of the lower half of the modes. The modes have Bose–Einstein statistics, and the structure is frozen at every temperature. Anharmonicity, the long free paths of sound waves, any electrons' heat and a film's interfaces are left out.", "known_error": "It usually reads low, and it failed its check on films. For about 55 bulk oxide glasses at room temperature, it gave a median 0.8 of the measured value, and 0.65 to 1.1 for eight in ten. About a quarter of those were measured as diffusivities, which we multiplied by our own heat capacities. For 19 oxide and nitride films the median was 0.8 too, but that range was 0.5 to 1.6, and it predicted the changes between one laboratory's films no better than assuming none. In–Zn and In–Ga–Zn oxides read 0.45 to 0.75, and no oxide of Hf or Zr could be checked. Other temperatures are nearly unchecked, and the cold values can be much lower still, as Si₃N₄'s was at 100 K.", "at_300_k_w_per_m_k": 0.788, "along_x_y_and_z_at_300_k_w_per_m_k": [0.811, 0.74, 0.815], "by_temperature_w_per_m_k": {"100 K": 0.379, "150 K": 0.528, "200 K": 0.64, "250 K": 0.725, "300 K": 0.788, "400 K": 0.873, "500 K": 0.923, "600 K": 0.954}}, "dielectric_response": {"method": "Perturbation theory in r²SCAN+rVV10 by our DFT code, on a shifted 2×2×2 mesh, with the ions' part from the harmonic modes at Γ. One soft mode can dominate that part in a cell.", "known_error": "These weren't themselves checked against measurements. In 356 oxide cells both constants were a median 2% above those of a method in VASP, whose static constant erred by about 25% against measured oxides. That one was 1.6 to 1.8 times too high for five of nine films with much La or Zr, and only 0.4 to 0.6 of the four highest measured constants, those of Nb₂O₅, SrTa₂O₆, LaLuO₃ and a bismuth borate.", "electronic_dielectric_constant": 4.6, "static_dielectric_constant": 23.6, "mean_born_charges_e": {"O": -2.57, "Ta": 6.19, "Ti": 5.34, "Zr": 5.64}}, "run_times": ["r²SCAN+rVV10 relaxation, perturbation theory with a field and Allen–Feldman sums in our DFT code (96 atoms): 538 s on 16 vCPUs (AMD EPYC)."]}